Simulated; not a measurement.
{"conductor": "VSi2 (C40)", "space_group": "P6_222 (180)", "shape": "a free-standing wire along [2-1-10]", "atoms_in_the_bare_cut's_repeat": "V13Si26", "nominal_diameter_nm_at_r²SCAN's_lattice": 1.17, "series": ["The wires of VSi2 (C40) along [2-1-10]", "Conductors' bare wires of about 1.25 nm in diameter"], "about": "The ballistic conductance counts the channels that are open along the current, with the atoms at rest. It's the most that this perfect periodic structure could pass, with ideal contacts, and isn't a resistivity: a real line conducts far less once it's longer than a mean free path, and roughness can scatter its surface's states most.", "method": "Plane-wave PAW DFT in VASP, in r²SCAN, PBEsol and RPBE, at 450 eV, with the datasets Si and V_pv, about 11 Å of vacuum and no dipole correction. The structure is r²SCAN's, and in PBEsol and RPBE it's scaled evenly to that method's own bulk volume, without being relaxed again. The self-consistent run, which gives the work function, has a Gaussian smearing of 0.06 eV, and k-points that span 60 Å or more. In its fixed potential we took the bands and their slopes at 42 k-points in r²SCAN, on a mesh that is 3 times as fine near the Fermi level. Our own script then continued each level linearly across its cell of that mesh, found the chemical potential at 300 K, and averaged the number of open channels over the electrons' energies. The bulk's values are calculated likewise, along the same direction. The nominal diameter and cross-section are those of a cylinder that holds the conductor's atoms at the bulk's mean volume for an atom. The excess energy is at 0 K, over as much of the bulk crystal as its atoms make. 1 fΩ m² is 10⁻¹⁵ Ω m², and one quantum is 77.5 µS.", "structure_found_by": "Of the round cuts of about this diameter through the crystal, we took the one that breaks the fewest bonds for its girth and keeps near the formula, by a count of bonds and not by DFT. It keeps r²SCAN's bulk lattice along its axis, in the shortest repeat. PBEsol relaxed all its atoms, both as cut and from a shaken start with no symmetry. The shaken one ended no lower, to within 11 meV, so r²SCAN then relaxed the other. Longer repeats and other packings weren't searched, so it needn't be the lowest form, and a real wire might reconstruct or break up. r²SCAN's relaxation has 0.1 eV of smearing, and k-points that span 80 Å or more. With those it also tried a start with parallel moments and one with mixed signs. The cell is 0.052 eV lower with moments, so it was relaxed again with them, and the other methods start from those. Each method's final run also started from larger moments, whose state is taken, with no further relaxation, if it's over 3 meV lower. Another magnetic order may be lower still.", "tests": "Our sums gave free electrons' exact conductance within 1% in one, two and three dimensions, but they can miscount at a node or a small gap, usually upwards, unless the mesh there is very fine. Several metals' bulk conductances are within about 1% of those that a second code, our DFT code, gave by another method, and CoSi's and CuAl2's within 3%. A finer mesh moved most tested bulks' by at most about 1%. In six wires, of Cu, Ru, Mo, NiAl, CoSi and NbAs, a cutoff of 600 eV, 5 Å more vacuum or denser k-points in the self-consistent run moved r²SCAN's conductance by at most 1.3%, its excess energy by 0.2% and its work function by 0.09 eV (2%). Two other settings matter more. ", "lab_check": "The conductance hasn't been checked against measurements. The work functions missed our check, on 24 clean faces of ten elements, in films of 1.5 nm or more, against Derry, Kern and Worth's recommended values (as arXiv:1902.07811 quotes them). On average r²SCAN's were 0.28 eV (5.9%) off, PBEsol's 0.20 eV (4.2%) and RPBE's 0.41 eV (8.7%), mostly too low, where our mark was 5%. Their changes between faces were 38 to 43% off, against a mark of 35%, though about 89% had the right sign.", "doubts": ["Some of these results are doubtful; see the notes after them."], "results": {"r²SCAN": {"ballistic_conductance_along": {"[2-1-10]": {"in_quanta_of_2e2_over_h": 3.91, "per_area_of_the_cross_section_per_fOhm_m2": 0.282, "the_bulk's_per_fOhm_m2": 0.408, "over_the_bulk's": 0.691, "quanta_with_the_chemical_potential_shifted_by_eV": {"-0.2": 4.3, "-0.1": 4.11, "+0.1": 3.17, "+0.2": 3.3}, "percent_in_the_up_spin": 55, "conductivity_over_the_bulk's_if_all_states_had_one_lifetime": 0.761}}, "density_of_states_at_the_chemical_potential_per_eV_and_atom_of_the_conductor": 0.365, "the_bulk's_density_of_states": 0.635, "work_function_eV": 4.4, "excess_energy_eV_per_atom": 0.598, "excess_energy_per_nominal_surface_J_m2": 2.24, "moments_in_the_atoms'_spheres_muB": {"least": -0.62, "most": 1.87, "sum": 1.52}}, "PBEsol": {"lengths_scaled_by": 0.9987, "ballistic_conductance_along": {"[2-1-10]": {"in_quanta_of_2e2_over_h": 3.58, "per_area_of_the_cross_section_per_fOhm_m2": 0.259, "the_bulk's_per_fOhm_m2": 0.43, "over_the_bulk's": 0.601, "quanta_with_the_chemical_potential_shifted_by_eV": {"-0.2": 4.29, "-0.1": 4.16, "+0.1": 3.02, "+0.2": 3.38}, "percent_in_the_up_spin": 41, "conductivity_over_the_bulk's_if_all_states_had_one_lifetime": 0.474}}, "density_of_states_at_the_chemical_potential_per_eV_and_atom_of_the_conductor": 0.559, "the_bulk's_density_of_states": 0.719, "work_function_eV": 4.33, "excess_energy_eV_per_atom": 0.662, "excess_energy_per_nominal_surface_J_m2": 2.49, "moments_in_the_atoms'_spheres_muB": {"least": -0.04, "most": 1.18, "sum": 1.03}}, "RPBE": {"lengths_scaled_by": 1.0118, "ballistic_conductance_along": {"[2-1-10]": {"in_quanta_of_2e2_over_h": 3.37, "per_area_of_the_cross_section_per_fOhm_m2": 0.237, "the_bulk's_per_fOhm_m2": 0.417, "over_the_bulk's": 0.57, "quanta_with_the_chemical_potential_shifted_by_eV": {"-0.2": 4.51, "-0.1": 4.02, "+0.1": 3.39, "+0.2": 3.78}, "percent_in_the_up_spin": 44, "conductivity_over_the_bulk's_if_all_states_had_one_lifetime": 0.518}}, "density_of_states_at_the_chemical_potential_per_eV_and_atom_of_the_conductor": 0.512, "the_bulk's_density_of_states": 0.732, "work_function_eV": 4.21, "excess_energy_eV_per_atom": 0.537, "excess_energy_per_nominal_surface_J_m2": 1.97, "moments_in_the_atoms'_spheres_muB": {"least": -0.1, "most": 1.54, "sum": 1.46}}}, "agreement_on_the_conductance_per_area": {"[2-1-10]": {"range_across_methods_as_percent_of_their_mean": 17, "it_is": "below the bulk's in every method"}}, "inside_the_wire": {"about": "In r²SCAN. The shares of the conductance along [2-1-10] weigh each state by its projections on the atoms' spheres, which favour d orbitals.", "a_bond_joins_atoms_of_the_ideal_cut_within_A": 2.99, "percent_of_the_bulk's_bonds_lost": 21, "mean_change_in_a_bond's_length_percent": -0.2, "widest_distance_across_between_nuclei_A": 11.1, "percent_of_atoms_that_lost_a_bond": 64, "percent_of_the_conductance_on_those": 76}, "structure_in_r²SCAN": {"repeat_A": [[4.5326, 0.0, 0.0]], "currents'_directions": {"[2-1-10]": [1.0, 0.0, 0.0]}, "atoms_A": [["V", 1.167, 5.592, 9.744], ["Si", 3.461, 6.884, 9.787], ["Si", 3.388, 4.268, 9.777], ["V", 3.41, 5.588, 7.698], ["Si", 0.075, 6.329, 11.862], ["Si", 2.258, 4.874, 11.834], ["Si", 1.109, 6.867, 7.616], ["Si", 1.174, 4.316, 7.608], ["Si", 1.149, 8.158, 9.731], ["Si", 1.139, 3.021, 9.722], ["V", 2.336, 7.515, 11.815], ["V", -0.025, 3.615, 11.887], ["Si", 3.51, 8.077, 7.724], ["Si", 3.297, 3.104, 7.695], ["Si", 0.041, 8.889, 11.835], ["Si", 2.227, 2.23, 11.806], ["V", 3.398, 9.496, 9.697], ["V", 3.386, 1.671, 9.675], ["V", 3.475, 5.537, 13.804], ["Si", -0.024, 6.134, 5.478], ["Si", 2.288, 5.073, 5.473], ["Si", 1.279, 6.91, 14.022], ["Si", 1.219, 4.536, 14.026], ["V", 1.231, 9.362, 7.496], ["V", 1.047, 1.824, 7.483], ["V", 2.32, 7.611, 5.666], ["V", -0.044, 3.604, 5.652], ["Si", 2.951, 2.895, 14.098], ["Si", 3.545, 8.163, 13.973], ["Si", 2.311, 10.179, 11.809], ["Si", -0.056, 0.985, 11.76], ["Si", 1.096, 10.609, 9.628], ["Si", 1.159, 0.562, 9.595], ["Si", 0.117, 8.539, 5.121], ["Si", 2.155, 2.666, 5.112], ["Si", 3.438, 10.064, 6.525], ["Si", 3.382, 1.131, 6.473], ["V", 1.36, 9.352, 13.875], ["V", 0.639, 2.171, 13.698]], "their_moments_muB": [0.04, 0.0, 0.0, 0.02, 0.0, 0.0, 0.0, 0.0, -0.01, 0.01, -0.24, 0.04, 0.0, 0.0, -0.02, 0.0, 0.02, -0.09, 0.24, 0.0, 0.0, -0.04, 0.0, 0.4, -0.46, -0.61, 0.53, 0.0, -0.03, -0.04, 0.01, 0.0, 0.01, 0.03, -0.02, -0.02, 0.02, 1.87, -0.14]}, "notes_on_the_results": {"doubts": ["An atom moved by 1.3 Å from the ideal cut, so this has partly rebuilt itself, and may no longer have the named faces or the crystal's packing.", "It has moments in r²SCAN, unlike the bulk in these runs. r²SCAN tends to overestimate a metal's moments, so they may be too large or spurious."]}, "run_times": ["r²SCAN relaxation of a bulk crystal, in VASP, 2 runs (9 atoms): 75 to 182 s each on 16 vCPUs (AMD EPYC, Intel Xeon).", "r²SCAN bands of a bulk crystal, in VASP (9 atoms): 498 s on 32 vCPUs (AMD EPYC).", "PBEsol relaxation of a bulk crystal, in VASP, 2 runs (9 atoms): 41 to 96 s each on 16 vCPUs (AMD EPYC).", "PBEsol bands of a bulk crystal, in VASP (9 atoms): 171 s on 32 vCPUs (AMD EPYC).", "RPBE relaxation of a bulk crystal, in VASP, 2 runs (9 atoms): 20 to 122 s each on 16 vCPUs (AMD EPYC, Intel Xeon).", "RPBE bands of a bulk crystal, in VASP (9 atoms): 220 s on 32 vCPUs (AMD EPYC).", "PBEsol relaxation of a wire, in VASP, which ended unfinished, 2 runs (39 atoms): 2,596 to 2,775 s each on 32 vCPUs (AMD EPYC, Intel Xeon).", "PBEsol relaxation of a wire, in VASP, 2 runs (39 atoms): 233 to 845 s each on 32 vCPUs (AMD EPYC).", "r²SCAN relaxation of a wire, in VASP, 2 runs (39 atoms): 3,889 to 5,543 s each on 32 vCPUs (AMD EPYC).", "r²SCAN single point of a wire, in VASP, 3 runs (39 atoms): 1,884 to 2,420 s each on 32 vCPUs (AMD EPYC, Intel Xeon).", "r²SCAN relaxation of a wire, in VASP, which ended unfinished (39 atoms): 8,921 s on 32 vCPUs (AMD EPYC).", "r²SCAN bands of a wire, in VASP (39 atoms): 9,312 s on 32 vCPUs (AMD EPYC).", "r²SCAN single point of a bulk crystal, in VASP (9 atoms): 678 s on 16 vCPUs (AMD EPYC).", "PBEsol bands of a wire, in VASP (39 atoms): 16,344 s on 32 vCPUs (AMD EPYC).", "PBEsol single point of a wire, in VASP (39 atoms): 651 s on 32 vCPUs (Intel Xeon).", "PBEsol single point of a bulk crystal, in VASP (9 atoms): 144 s on 16 vCPUs (AMD EPYC).", "RPBE bands of a wire, in VASP (39 atoms): 2,790 s on 32 vCPUs (Intel Xeon).", "RPBE single point of a wire, in VASP (39 atoms): 652 s on 32 vCPUs (AMD EPYC).", "RPBE single point of a bulk crystal, in VASP (9 atoms): 231 s on 16 vCPUs (AMD EPYC)."]}